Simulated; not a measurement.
{"film": "Mo", "face": "Mo(110)", "precursor": "MoO2I2", "co_reactants": ["HCHO"], "about": "A calculated cycle of thermal atomic layer deposition (ALD), in growth on one face of the film itself, so it says nothing of nucleation on another material. Its values are calculated, and use a measurement only where they say so. The precursor and the process may never have been tried, and volatility wasn't calculated. * marks an adsorbed species, (g) a gas and (s) a solid. Formulas show which atoms are joined, and no multiple bonds.", "caveat": "In rev-vdW-DF2's tests of this slab with Cl, CO and an adatom, a finer k-mesh than the energies' moved an energy of adsorption by up to 0.03 eV (1.5%), a wider cell (where the site was the same) by 0.02 eV (0.8%), and more held layers by 0.02 eV (0.9%), where the percentages are of those energies' mean size.", "series": ["Thermal ALD on Mo(110) with HCHO, in which the metal's precursor changes", "Thermal ALD on Mo(110) from MoO2I2, in which the co-reactant changes", "Thermal ALD from MoO2I2 and HCHO, in which the film or its face changes"], "conditions": "MoO2I2 at 10 Pa for 2 s, then HCHO at 100 Pa for 10 s, each followed by 5 s in vacuum.", "method": {"slab": "The slab was cut from the crystal at rev-vdW-DF2's lattice (a = 3.149 Å), and is 6.7 Å thick, with its lowest 50% of atoms held.", "dft": "Plane-wave PAW DFT in our DFT code. Each adsorbed fragment and each step was calculated alone on a slab about 11 to 14 Å wide. Learned potentials proposed poses and paths, and rev-vdW-DF2 gave the structures and the adsorbates' harmonic vibrations. r²SCAN+rVV10, optB88-vdW and RPBE are single points on those. optB88-vdW is close kin to rev-vdW-DF2, so their agreement shows little. RPBE has no dispersion, and can leave a molecule unbound on those structures, which acts as a false barrier to its landing, so its kinetics means little for bulky precursors.", "network": "The steps were listed by rule: the loss of each ligand, the scissions of small fragments, chosen transfers of H and of ligands, and the ways to volatile products. A step outside that list may be faster. A metal complex or silane that any of our cycles doses is taken only in the pose in which it lands, even where a step makes it on the face. Some have a form that is lower by 0.2 to about 2 eV, so such a step can be far too slow. No step here joins C* to C2*, which can matter. ", "rates": "Harmonic transition-state theory, on the adsorbates' own modes less a saddle's lowest, with those under 50 cm⁻¹ raised to that, and ideal gases with their full entropy. There's no tunnelling, and equivalent paths count once. Diffusion and a molecule's landing in its adsorbed state are assumed to have no barrier. An atom joins or leaves a solid, with no barrier, as a bare adatom. On a flat face a lone one usually lies well above the solid, so the last ligand may leave more easily at a real step or island. A metal atom can also do so with one of the face's O, as at a kink, and in a further run with one halogen. Either can give etching, which may or may not be real. Where DFT's layers of a compound film's own elements, or of Al or Zn, gather into islands, atoms also pass straight between those and the solids, which can speed etching as well as growth, though a step's values are a lone adatom's. Other atoms first have to leave theirs.", "simulation": "Our own mean-field rate equations, with 15 sites a nm² and nothing fitted to measurements, ran from the clean face for up to 100 cycles. Residues can go on building up for thousands, so even a growth that isn't marked as still changing may later fall, or stop. By-products never return, one with a metal, Si or B but no C or H leaves no faster than its vapour pressure in that functional allows (where it isn't also a reactant, and the calculated solids and 100 Pa of O2 can make it up; RPBE's is often many powers of ten above the others', and can give false etching), and the face keeps its structure. In a cycle, residues stay on top and block the face, and a solid that their chemical potentials favour is only noted. The precursor was also run by itself, on the steps that all its cycles on this face share, and once more with its metal's carbides, nitrides, oxides and phosphides free to grow and one atomic layer of the film within reach. Any carbon of its own can also become graphite, with no barrier, in a third such run, and in no other. In those three its own O, and its N except on a nitride, are crowded as its other fragments are. No other solid has a surface of its own, so the model can miss the growth of an oxide that ends a real window. The cycles ended sooner only where they repeated exactly, or were very slow to integrate. Any others are marked as still changing if their deposit varied by over 5% plus 0.005 atoms a nm² in the last 30, unless they swing. A swing's mean can depend on the time steps. Bare foreign adatoms that are under 1e-20 a site name no solid, unless the face also holds islands of them, or bare carbon chains. A gas whose solids weren't calculated is assumed to have another halide's vapour pressure: MoOI4 takes MoOBr4's. In rev-vdW-DF2 at 300 °C, 37 pairs of one metal's like chlorides, bromides and iodides, of which at least one was under 100 Pa, differed by a mean 0.8 powers of ten (6% of the free energy of vaporisation), and Mo's and Rh's fluorides by up to 4.", "crowding": "A fragment's binding weakens as in DFT's layers of it, or of one with the same two or more atoms other than H, and steeply beyond the densest, which a small cell can make too sharp for a large ligand. Any other, and NH3, is raised by the layer's spreading pressure times its van der Waals footprint, and if it's volatile by at most its binding. Any attraction in DFT's layers is left out, unless single atoms gather into islands. A gas with a calculated vapour pressure counts as volatile above 1e-4 Pa, a sharp switch that can itself start or stop the growth. Only this cycle's own layers lend their curves, so another cycle on this face may crowd the same fragment differently. A molecule that may lie on top of the layer takes almost no room, so one that evaporates slowly can pile up past a layer. A metal complex's saddle is raised as its reactants are, and any other by the mean of its two sides. There are no hydrogen bonds between unlike species, so NH3 and H2O are hindered too much. In 5678 of our rev-vdW-DF2 calculations of a fragment or a saddle in a layer of another, made after this rule was chosen, the mean rise was 0.52 eV, and 0.80 eV by this rule, whose mean error was 0.50 eV (77% of the rises' mean size). 40% of those layers were of O, CO, Cl or F, and 75% on pure metals. A full layer can jam, since a step's products need their whole size in it, which can give a false lack of growth. Growth can be very sensitive to those sizes: making one residue 7% smaller cut one cycle's a hundredfold, and giving fragments that differ only in H their own sizes, in place of one, moved some onsets by over 200 K, in several functionals alike. The model also assumes that H crowds only H, that bare metal atoms crowd only each other, that a co-reactant's own O, N, halogen, Si, B, Al or Zn species crowd only each other (but for O beside a halide or oxide precursor), and that all the rest crowd each other. In DFT's layers those groups do crowd each other. The assumption stands in for a real layer's defects and for reactions on top of it, so the groups' amounts can add up to more than a real face holds. One further run has a single group."}, "checks_against_measurements": ["This model missed our pass mark against published processes (70% of each outcome right, and temperatures within 50 K, better than guessing their median and 75% in order). So did an earlier version, whose cases guided its changes. It ran at its own doses, on flat faces, and is fitted to no case, but wasn't built blind to any. Growth counted, self-limited or not, at any temperature that the paper tried, unless one foreign solid stayed favoured. The figures are rev-vdW-DF2's. Its new cases are too few for a pass. Of 6 processes that grew the metal, it grew it in 3, but all of those are just old cases with one more dose. In 6 that grew an oxide or a nitride, it grew no metal, but nothing else either. For 7 precursors, its temperatures of decomposition were a mean 219 K from the published ones (42% of the absolute temperature; +162 K with its sign), or 120 K (23%; +40 K) if their carbon can become graphite, against 85 K for guessing their median. Many of the published ones are only upper bounds, and one is disputed. On the old cases, which are no test of the changes, it grew the metal in 19 of the 24 that did (RPBE in 4, and rev-vdW-DF2 in 2 if every adsorbate crowds every other), and wrongly in 3 of the 11 that didn't. It was off by 78 K (16%; +58 K) in 18 lowest reported temperatures of growth, against 47 K for guessing, and by 267 K (50%; +255 K) in 8 of decomposition, or 126 K (24%; +37 K) with graphite, against 86 K. Temperatures outside 50 to 650 °C count as those ends, and without graphite 9 of the 15 precursors didn't decompose below 650 °C. Most of the processes that grew the metal burn the ligands of Ru, Rh or Ir, and none confirms the model's growth from a chloride, or of a silicide or an aluminide.", "Against the tabulated enthalpies of 26 whole reactions of 12 precursors (halides, carbonyls and RuO₄), for each molecule of precursor, the mean absolute error was 1.57 eV (47% of the mean size) in rev-vdW-DF2, 1.59 (47%) in r²SCAN+rVV10, 1.94 (57%) in optB88-vdW and 1.76 (52%) in RPBE. Every one was too far uphill in every method, so the methods' spread doesn't show this error. VASP repeated three of them in all but RPBE, and was a further 0.05 to 0.36 eV uphill (2% to 13% of the error). In rev-vdW-DF2, 93 differences between them of over 0.3 eV (5.1 on average) were 15% off, and 95% had the right sign. So rev-vdW-DF2 missed our pass mark (0.5 eV and 15%). For 3 that burn two precursors' ligands, the mean absolute error was 5.53 eV (8.9% of the mean size) in rev-vdW-DF2, 4.46 (7.1%) in r²SCAN+rVV10, 5.67 (9.1%) in optB88-vdW and 4.88 (7.8%) in RPBE. So rev-vdW-DF2 missed our pass mark (the same).", "Against 15 barriers of small molecules on Ru, Rh, Ir and NiAl, derived from measurements (three are those of functionals that match molecular beams, one of them RPBE), the mean absolute error was 0.41 eV (46% of the mean size) in rev-vdW-DF2, 0.50 (55%) in r²SCAN+rVV10, 0.35 (39%) in optB88-vdW and 0.16 (18%) in RPBE. On average rev-vdW-DF2 put the 7 from the gas 0.56 eV (77%) too low, the 5 splittings on the surface 0.29 eV (31%) too low and the 3 recombinations 0.28 eV (22%) too high. In rev-vdW-DF2, 29 differences between them of over 0.2 eV (0.87 on average) were 58% off, and 86% had the right sign. So rev-vdW-DF2 missed our pass mark (0.2 eV and 25%, with differences under 50% off and 85% right in sign). RPBE met it. Trends between faces are barely tested. No measured case had a halogen, a precursor or a large ligand, or was on Mo or a silicide.", "Against 9 binding energies of H, O and small molecules on Ru, Rh and Ir, derived from measurements, the mean absolute error was 0.33 eV (29% of the mean size) in rev-vdW-DF2, 0.49 (43%) in r²SCAN+rVV10, 0.33 (29%) in optB88-vdW and 0.29 (25%) in RPBE. In rev-vdW-DF2, all of them were too strong. RPBE's error is mostly that of NH₃ and two alkanes, which it binds too weakly or not at all. In rev-vdW-DF2, 7 differences between them of over 0.2 eV (0.61 on average) were 25% off, and 100% had the right sign. So rev-vdW-DF2 missed our pass mark (0.2 eV and 25%, with differences under 50% off and 85% right in sign). Trends between faces are barely tested. No measured case had a halogen, a precursor or a large ligand, or was on Mo or a compound."], "this_network": {"fragments": 57, "steps": {"with a saddle": 101, "with no saddle on their lowest proposed path": 2, "with an estimated top": 4, "dropped, since a fragment of theirs falls apart by itself": 4, "left out for want of a value": 1}, "layers": 11, "left_out": ["MoI* + H* → Mo* + HI*"]}, "how_steps_are_given": "Each functional's list is the reaction energy and the barrier (electronic, in eV), and log10 of the rate constant per second at 200, 300 and 400 °C. All are for the bare face, and count from reactants that lie apart, so crowding changes them. A rate is the constant times each reactant's coverage, and a landing's is for one site at its dose's pressure. The bonds and the prefactor are rev-vdW-DF2's, and the prefactor goes with the electronic barrier at 300 °C. The lists of fastest steps rank only scissions, chosen transfers and desorption, and not additions or most other reverse steps, which may be faster.", "cycle": {"simulation": "rev-vdW-DF2's at 400 °C", "outcome": "no growth of Mo, with solid MoO2 favoured", "route": "A closed route for one unit of film, which doesn't run at any useful rate. It's pieced together from the commonest steps in any of that simulation's cycles, with a preference for taking up a co-reactant and for ordinary by-products.", "net": {"reaction": "MoO2I2(g) + 3/2 HCHO(g) → Mo(s) + 3/2 CO2(g) + 1/2 H2O(g) + 2 HI(g)", "electronic energy, and free energy at 200, 300 and 400 °C with each gas at 1 bar, in eV": {"rev-vdW-DF2": [0.04, -0.83, -0.99, -1.15], "r²SCAN+rVV10": [-0.02, -0.89, -1.05, -1.21], "optB88-vdW": [0.32, -0.55, -0.71, -0.87], "RPBE": [0.3, -0.57, -0.73, -0.89]}, "agreement": "The functionals agree on the sign at 300 °C, where they differ by up to 0.34 eV, or 39% of its mean size.", "by_other_methods": {"about": "Enthalpy at 298 K, partly from measurement. The gases and the solid's free atoms are in each method, in Gaussians, with rev-vdW-DF2's vibrations. The atoms condense by their elements' measured enthalpies of sublimation (CRC Handbook, 2000), and a compound forms from its elements in rev-vdW-DF2. It has no spin–orbit coupling, whose lowering of a heavy atom would put deposition further downhill. No rate or simulation uses it. Against the tabulated enthalpies of 12 reductions of gaseous halides and oxides by H₂, the mean absolute error was 0.46 eV (20% of the mean size) in ωB97M-V, 0.55 (23%) in ωB97M(2) and 0.35 (15%) in CCSD(T). So ωB97M-V missed our pass mark (0.5 eV and 15%). On the 26 reactions by which the slabs' methods were checked, the mean absolute error was 0.72 eV (21% of the mean size) in ωB97M-V, 0.85 (25%) in ωB97M(2) and 0.32 (9.4%) in CCSD(T). On the 3 that burn ligands, the mean absolute error was 1.68 eV (2.7% of the mean size) in ωB97M-V, 1.68 (2.7%) in ωB97M(2) and 0.32 (2.1%) in CCSD(T) (on the 1 that gave a value). No scored case had Rh or Ir.", "enthalpy_at_25_°C_eV": {"CCSD(T)": -1.09, "ωB97M-V": -1.82, "ωB97M(2)": -0.68}}}, "doses": [{"dose": "MoO2I2", "sum": "MoO2I2(g) + 2 H* → Mo(s) + 2 HI(g) + 2 O*", "steps": [{"step": "MoO2I2(g) → MoO2I2*", "rev-vdW-DF2": [-6.28, 0.0, 3.6, 3.6, 3.5], "r²SCAN+rVV10": [-7.0, 0.0, 3.6, 3.6, 3.5], "optB88-vdW": [-6.14, 0.0, 3.6, 3.6, 3.5], "RPBE": [-4.01, 0.0, 3.6, 3.6, 3.5]}, {"step": "MoO2I2* → MoO2I* + I*", "rev-vdW-DF2": [-0.36, 0.35, 9.0, 9.6, 10.1], "r²SCAN+rVV10": [-0.3, 0.39, 8.6, 9.3, 9.8], "optB88-vdW": [-0.38, 0.29, 9.6, 10.2, 10.5], "RPBE": [-0.38, 0.33, 9.2, 9.8, 10.3], "bonds_at_the_saddle": "Mo–I 3.85 Å", "log10_prefactor": 12.7}, {"step": "MoO2I* → MoO2* + I*", "rev-vdW-DF2": [-0.18, 0.1, 11.1, 11.3, 11.4], "r²SCAN+rVV10": [-0.19, 0.12, 10.9, 11.1, 11.3], "optB88-vdW": [-0.18, 0.08, 11.4, 11.5, 11.6], "RPBE": [-0.21, 0.06, 11.5, 11.6, 11.7], "bonds_at_the_saddle": "Mo–I 4.12 Å", "log10_prefactor": 12.2}, {"step": "MoO2* → MoO* + O*", "rev-vdW-DF2": [0.02, 10.8, 11.1, 11.3], "r²SCAN+rVV10": [-0.01, 10.8, 11.1, 11.3], "optB88-vdW": [-0.01, 0.15, 11.0, 11.3, 11.5], "RPBE": [-0.07, 0.07, 11.8, 11.9, 12.0], "bonds_at_the_saddle": "Mo–O 3.15 Å", "log10_prefactor": 12.6}, {"step": "MoO* → Mo(s) + O*, as at a kink, with no saddle by assumption", "reaction_energy_eV": {"rev-vdW-DF2": -1.58, "r²SCAN+rVV10": -1.63, "optB88-vdW": -1.51, "RPBE": -1.52}}, {"step": "H* + O* → OH*", "times": "2", "rev-vdW-DF2": [1.12, 1.76, -4.9, -1.6, 0.7], "r²SCAN+rVV10": [1.17, 1.86, -5.9, -2.5, 0.0], "optB88-vdW": [1.12, 1.82, -5.4, -2.1, 0.3], "RPBE": [1.11, 1.74, -4.6, -1.4, 0.8], "bonds_at_the_saddle": "O–H 1.16 Å", "log10_prefactor": 13.9}, {"step": "OH* + I* → HI* + O*", "times": "2", "rev-vdW-DF2": [1.33, 1.43, -0.7, 1.7, 3.4], "r²SCAN+rVV10": [1.49, 1.59, -2.4, 0.3, 2.2], "optB88-vdW": [1.32, 1.44, -0.8, 1.6, 3.3], "RPBE": [1.26, 1.45, -0.9, 1.5, 3.2], "bonds_at_the_saddle": "I–H 1.75 Å, H–O 1.74 Å", "log10_prefactor": 14.3}, {"step": "HI* → HI(g)", "times": "2", "rev-vdW-DF2": [0.91, 0.91, 5.8, 7.4, 8.5], "r²SCAN+rVV10": [1.01, 1.01, 4.8, 6.6, 7.8], "optB88-vdW": [0.89, 0.89, 6.1, 7.6, 8.7], "RPBE": [0.32, 0.32, 12.2, 12.6, 12.9], "log10_prefactor": 15.4}]}, {"dose": "HCHO", "sum": "3/2 HCHO(g) + 2 O* → 3/2 CO2(g) + 1/2 H2O(g) + 2 H*", "steps": [{"step": "HCHO(g) → HCHO*", "times": "3/2", "rev-vdW-DF2": [-2.39, 0.0, 5.2, 5.1, 5.1], "r²SCAN+rVV10": [-2.68, 0.0, 5.2, 5.1, 5.1], "optB88-vdW": [-2.33, 0.0, 5.2, 5.1, 5.1], "RPBE": [-1.57, 0.0, 5.2, 5.1, 5.1]}, {"step": "HCHO* → HCO* + H*", "times": "3/2", "rev-vdW-DF2": [-0.46, 0.41, 9.9, 10.5, 10.9], "r²SCAN+rVV10": [-0.49, 0.43, 9.7, 10.3, 10.8], "optB88-vdW": [-0.44, 0.43, 9.6, 10.3, 10.7], "RPBE": [-0.42, 0.42, 9.8, 10.4, 10.8], "bonds_at_the_saddle": "C–H 1.62 Å", "log10_prefactor": 14.1}, {"step": "HCO* → CO* + H*", "times": "3/2", "rev-vdW-DF2": [-0.12, 0.67, 7.5, 8.6, 9.4], "r²SCAN+rVV10": [-0.16, 0.69, 7.3, 8.4, 9.2], "optB88-vdW": [-0.1, 0.7, 7.2, 8.3, 9.2], "RPBE": [-0.27, 0.53, 9.0, 9.8, 10.4], "bonds_at_the_saddle": "C–H 1.42 Å", "log10_prefactor": 14.5}, {"step": "CO* + O* → CO2*", "times": "3/2", "rev-vdW-DF2": [1.47, 1.74, -5.9, -2.7, -0.4], "r²SCAN+rVV10": [1.56, 1.86, -7.2, -3.8, -1.3], "optB88-vdW": [1.51, 1.76, -6.1, -2.8, -0.5], "RPBE": [1.58, 1.77, -6.2, -2.9, -0.6], "bonds_at_the_saddle": "C–O 1.66 Å", "log10_prefactor": 12.6}, {"step": "CO2* → CO2(g)", "times": "3/2", "rev-vdW-DF2": [1.55, 1.55, 0.1, 3.0, 5.0], "r²SCAN+rVV10": [1.77, 1.77, -2.2, 1.0, 3.3], "optB88-vdW": [1.54, 1.54, 0.2, 3.1, 5.1], "RPBE": [0.58, 0.58, 10.5, 11.6, 12.3], "log10_prefactor": 16.7}, {"step": "H* + O* → OH*", "values": "as above"}, {"step": "2 OH* → H2O* + O*", "times": "1/2", "rev-vdW-DF2": [0.32, 0.55, 8.0, 8.9, 9.5], "r²SCAN+rVV10": [0.41, 0.61, 7.4, 8.4, 9.1], "optB88-vdW": [0.34, 0.58, 7.7, 8.6, 9.2], "RPBE": [0.06, 0.52, 8.4, 9.2, 9.7], "bonds_at_the_saddle": "O–H 1.19 Å, H–O 1.23 Å", "log10_prefactor": 13.7}, {"step": "H2O* → H2O(g)", "times": "1/2", "rev-vdW-DF2": [0.68, 0.68, 8.4, 9.4, 10.2], "r²SCAN+rVV10": [0.79, 0.79, 7.2, 8.5, 9.3], "optB88-vdW": [0.69, 0.69, 8.3, 9.4, 10.1], "RPBE": [0.29, 0.29, 12.5, 12.9, 13.1], "log10_prefactor": 15.4}]}]}, "competing_reactions": {"fastest_steps_of_each_reactant_and_ligand": {"MoO2I2*": [{"step": "MoO2I2* → MoO2* + 2 I*, with no saddle by assumption", "note": "Many starts of MoO2I2* fell apart as they relaxed on the learned potential PET-MAD, so the simulation lets it split and rejoin with no saddle, beside any path that has one. DFT didn't test that.", "reaction_energy_eV": {"rev-vdW-DF2": -0.54, "r²SCAN+rVV10": -0.49, "optB88-vdW": -0.56, "RPBE": -0.6}}, {"step": "MoO2I2* → MoO2I* + I*", "values": "as above"}, {"step": "MoO2I2* → MoOI2* + O*", "rev-vdW-DF2": [-0.27, 0.42, 8.5, 9.2, 9.8], "r²SCAN+rVV10": [-0.24, 0.45, 8.2, 9.0, 9.6], "optB88-vdW": [-0.32, 0.4, 8.7, 9.4, 10.0], "RPBE": [-0.33, 0.38, 8.9, 9.6, 10.1], "bonds_at_the_saddle": "Mo–O 2.69 Å", "log10_prefactor": 12.9}, {"step": "MoO2I2* → MoO2I2(g)", "rev-vdW-DF2": [6.28, 6.28, -47.5, -35.9, -27.9], "r²SCAN+rVV10": [7.0, 7.0, -55.2, -42.3, -33.3], "optB88-vdW": [6.14, 6.14, -46.0, -34.7, -26.9], "RPBE": [4.01, 4.01, -23.3, -16.0, -10.9], "log10_prefactor": 19.3}], "HCHO*": [{"step": "HCHO* → HCO* + H*", "values": "as above"}, {"step": "HCHO* → CH2* + O*", "rev-vdW-DF2": [-1.52, 0.41, 9.3, 10.0, 10.5], "r²SCAN+rVV10": [-1.65, 0.47, 8.7, 9.5, 10.1], "optB88-vdW": [-1.54, 0.39, 9.5, 10.1, 10.6], "RPBE": [-1.5, 0.42, 9.1, 9.9, 10.4], "bonds_at_the_saddle": "C–O 1.90 Å", "log10_prefactor": 13.6}, {"step": "HCHO* → HCHO(g)", "rev-vdW-DF2": [2.39, 2.39, -7.8, -3.4, -0.4], "r²SCAN+rVV10": [2.68, 2.68, -10.8, -5.9, -2.5], "optB88-vdW": [2.33, 2.33, -7.1, -2.9, 0.0], "RPBE": [1.57, 1.57, 1.0, 3.8, 5.8], "log10_prefactor": 17.6}]}, "the_precursor_alone": {"about": "One dose and purge of the precursor on the clean face at 400 °C, in rev-vdW-DF2's simulation.", "gases_given_off_less_taken_up_per_nm2": {"MoO2I2(g)": -11, "MoOI3(g)": 7.0, "I2(g)": 0.067, "MoOI2(g)": 0.014}, "left_on_each_nm2": {"O*": 14}, "doubt": "For its gases to leave at 400 °C, the model's crowding has to weaken their binding: MoOI3's by at least 4.2 eV. On a real face they may stay, or react in another way.", "one_of_its_routes": "MoO2I2(g) → 1/3 Mo(s) + 2/3 MoOI3(g) + 4/3 O*", "steps": [{"step": "MoO2I2(g) → MoO2I2*", "values": "as above"}, {"step": "MoO2I2* → MoOI2* + O*", "times": "2/3", "values": "as above"}, {"step": "MoO2I2* → MoO2* + 2 I*, with no saddle by assumption", "times": "1/3", "values": "as above"}, {"step": "MoOI2* + I* → MoOI3*", "times": "2/3", "rev-vdW-DF2": [0.24, 0.45, 7.8, 8.6, 9.2], "r²SCAN+rVV10": [0.24, 0.51, 7.1, 8.1, 8.7], "optB88-vdW": [0.25, 0.44, 7.9, 8.7, 9.3], "RPBE": [0.32, 0.48, 7.4, 8.3, 9.0], "bonds_at_the_saddle": "Mo–I 3.12 Å", "log10_prefactor": 12.5}, {"step": "MoOI3* → MoOI3(g)", "times": "2/3", "rev-vdW-DF2": [6.97, 6.97, -54.2, -41.4, -32.4], "r²SCAN+rVV10": [7.53, 7.53, -60.1, -46.3, -36.6], "optB88-vdW": [6.79, 6.79, -52.3, -39.8, -31.1], "RPBE": [4.58, 4.58, -28.7, -20.4, -14.5], "log10_prefactor": 19.9}, {"step": "MoO2* → MoO* + O*", "times": "1/3", "values": "as above"}, {"step": "MoO* → Mo(s) + O*, as at a kink, with no saddle by assumption", "times": "1/3", "values": "as above"}]}, "by_thermodynamics": {"about": "Each reactant's most favourable overall reaction by itself or with the film, whatever its rate, among the calculated solids and this network's gases, by rev-vdW-DF2's free energy at 300 °C.", "MoO2I2": {"reaction": "Mo(s) + MoO2I2(g) → MoI2(s) + MoO2(s)", "electronic energy, and free energy at 200, 300 and 400 °C with each gas at 1 bar, in eV": {"rev-vdW-DF2": [-2.69, -1.48, -1.24, -1.01], "r²SCAN+rVV10": [-3.13, -1.92, -1.68, -1.45], "optB88-vdW": [-2.95, -1.74, -1.5, -1.27], "RPBE": [-0.73, 0.47, 0.71, 0.95]}, "agreement": "The functionals disagree on the sign at 300 °C, where they differ by up to 2.39 eV, or 186% of its mean size."}, "HCHO": {"reaction": "5/2 Mo(s) + HCHO(g) → Mo2C(s) + 1/2 MoO2(s) + H2(g)", "electronic energy, and free energy at 200, 300 and 400 °C with each gas at 1 bar, in eV": {"rev-vdW-DF2": [-2.58, -2.44, -2.37, -2.32], "r²SCAN+rVV10": [-2.65, -2.51, -2.45, -2.39], "optB88-vdW": [-2.64, -2.5, -2.44, -2.39], "RPBE": [-1.71, -1.57, -1.51, -1.46]}, "agreement": "The functionals agree on the sign at 300 °C, where they differ by up to 0.94 eV, or 43% of its mean size."}}, "decomposition_in_the_gas": {"method": "Single points in Gaussian bases in our DFT code, on PBE0-D3(BJ) structures, for the single steps that a search with the learned potential OrbMol-v2 found likeliest. Saddles have transition-state theory's rates, and bonds that break without one a ceiling, from rejoining at every collision. The rates are for 10 Pa of the vapour in 100 Pa of N2, and are forward ones alone, so less is lost where the products rejoin. Surfaces, chains and routes of several steps aren't counted, and can be far faster. Against 5 measured rates of silanes' and aluminium alkyls' eliminations at high pressure, the rates were off by a mean factor of 18.1 in ωB97M-V, 19.8 in PBE0-D3(BJ) and 86.0 in r²SCAN-D4. As free-energy barriers, in ωB97M-V, 8 differences between them of over 0.2 eV (0.68 on average) were 29% off, and 100% had the right sign. So ωB97M-V missed our pass mark (tenfold, with differences under 50% off and 85% right in sign). No transition metal's rate was checked, nor the slowing at low pressure. These rates aren't in the simulation.", "MoO2I2": {"fastest_at_400_°C": "MoO2I2 → MoO2I + I", "log10 of a ceiling on the calculated channels' forward rate per second at 200, 300 and 400 °C": {"ωB97M-V": [-12.8, -8.4, -5.3], "PBE0-D3(BJ)": [-15.4, -10.5, -7.0], "r²SCAN-D4": [-16.6, -11.4, -7.8], "ωB97M(2)": [-16.1, -11.0, -7.5], "CCSD(T)": [-15.3, -10.3, -6.9]}}, "HCHO": {"fastest_at_400_°C": "HCHO → CO + H2", "log10 of the calculated channels' forward rate per second at 200, 300 and 400 °C": {"ωB97M-V": [-27.2, -20.6, -16.0], "PBE0-D3(BJ)": [-26.6, -20.1, -15.5], "r²SCAN-D4": [-25.1, -18.9, -14.5], "ωB97M(2)": [-28.1, -21.3, -16.5], "CCSD(T)": [-27.1, -20.5, -15.9]}}}}, "simulated_growth": {"about": "Simulated every 25 °C. Growth is the metal's atoms a nm² in the last cycle, and counts from 0.15. It's unlimited, as in chemical vapour deposition, if it's over 30 or if a dose of the precursor by itself still deposits over a quarter as much after 200 to 1,900 s of it, on the shared steps, which lack any traps or routes that this cycle's add. That deposit may then still be changing, by tenfold or more. What one reactant deposits otherwise is named at about that share, and etching is a net loss of the metal. Such rates assume an endless supply of gas. Self-limited growth needn't be saturated, since the cycle may clear the residues that stop a reactant by itself. A window is where growth is self-limited, the metal's share of the deposit is within 9 at.% of the film's, the precursor doesn't go on depositing with its residues, and no foreign solid is named. One is named only if it's favoured at the end of every dose (in unlimited growth, of the precursor's), among the elements and the incomplete set of compounds, nearly all binary, that were calculated. The face also has to hold over one atom a nm² of each of its foreign elements, even if only in whole ligands, so a solid may be favoured within a window too. Of several, the one that gains most for each of its atoms is named, though another may be more stable. All four functionals put every checked deposition from a halide, a carbonyl or RuO4 too far uphill, by about half of its enthalpy's mean size, so a lack of growth, or etching, may be false even where they agree.", "doubt": "In rev-vdW-DF2 MoO2I2's dose is over 10,000 times its vapour pressure at 50 to 75 °C, so it would probably just condense there. The model doesn't let it, so any growth there may be false. Near or below the simulated amounts of O*, DFT's layers rebuild the face or react, so their saturation is unsure, and a real face may go on reacting.", "rev-vdW-DF2": {"outcomes": {"50 to 225 °C": "no growth of Mo, with solid C favoured", "250 to 650 °C": "no growth of Mo, with solid MoO2 favoured"}, "°C": [100, 150, 200, 250, 300, 350, 400], "Mo in a cycle": [0, 0, 0, 0, 0, 0, 0], "Mo from the precursor alone": [0, 0, 0, 0, 0.0086, 0, 0], "at_400_°C_where_the_cycles_give_no_growth": {"left_on_each_nm2": {"O*": 14}}}, "r²SCAN+rVV10": {"outcomes": {"50 to 100 °C": "no growth of Mo, with solid C favoured", "125 to 650 °C": "no growth of Mo, with solid MoO2 favoured"}, "°C": [100, 150, 200, 250, 300, 350, 400], "Mo in a cycle": [0, 0, 0, 0, 0, 0, 0], "Mo from the precursor alone": [0, 0, 0, 0.027, 0, 0, 0], "at_400_°C_where_the_cycles_give_no_growth": {"left_on_each_nm2": {"O*": 14}}}, "optB88-vdW": {"outcomes": {"50 to 200 °C": "no growth of Mo, with solid C favoured", "225 to 650 °C": "no growth of Mo, with solid MoO2 favoured"}, "°C": [100, 150, 200, 250, 300, 350, 400], "Mo in a cycle": [0, 0, 0, 0, 0, 0, 0], "Mo from the precursor alone": [0, 0, 0.012, 0.025, 0, 0, 0], "at_400_°C_where_the_cycles_give_no_growth": {"left_on_each_nm2": {"O*": 14}}}, "RPBE": {"outcomes": {"50 to 100 °C": "no growth of Mo, with solid C favoured", "125 to 650 °C": "no growth of Mo"}, "°C": [100, 150, 200, 250, 300, 350, 400], "Mo in a cycle": [0, 0, 0, 0, 0, 0, 0], "Mo from the precursor alone": [0, 0, 0, 0, 0, 0, 0], "at_400_°C_where_the_cycles_give_no_growth": {"left_on_each_nm2": {"O*": 14}}}, "rev-vdW-DF2, if every adsorbate crowds every other": {"50 to 150 °C": "no growth of Mo, with solid C favoured", "175 to 650 °C": "no growth of Mo, with solid MoO2 favoured"}, "rev-vdW-DF2, if a metal atom can join or leave the film with one halogen, as at a kink": {"50 to 225 °C": "no growth of Mo, with solid C favoured", "250 to 650 °C": "no growth of Mo, with solid MoO2 favoured"}}, "one_simulated_cycle": {"about": "Cycle 100 of rev-vdW-DF2's simulation at 400 °C, on each nm². Only the largest amounts are given.", "doses": [{"dose": "MoO2I2", "gases_given_off_less_taken_up": {}, "left_after_its_purge": {"O*": 14}}, {"dose": "HCHO", "gases_given_off_less_taken_up": {"HCHO(g)": -500, "H2(g)": 500, "CO(g)": 500}, "left_after_its_purge": {"O*": 14}}]}, "simulated_window_up_to_400_°C": {"rev-vdW-DF2": "none", "r²SCAN+rVV10": "none", "optB88-vdW": "none", "RPBE": "none", "agreement": "No functional has one.", "rev-vdW-DF2, if every adsorbate crowds every other": "none", "rev-vdW-DF2, if the steps whose tops weren't found have no barrier": "none", "rev-vdW-DF2, if a metal atom can join or leave the film with one halogen, as at a kink": "none"}}